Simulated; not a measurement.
{"material": "Ir(001) on CaWO₄(112) (scheelite structure)", "family": "metal films on oxides and halides", "design": {"metal": "Ir(001)", "substrate": "CaWO4(112)"}, "interface": "Ir(001) on CaWO₄(112) (scheelite structure)", "metal_structure": "fcc", "model": "A clean film on a clean face, at 0 K. It is strained to a common cell with at least six of its atoms to a layer, and never to a smaller one or a multiple of that, even where the two lattices match, so it usually meets the face at many different sites. The work of adhesion is the work to part them, or twice the metal's surface energy if that is less. The contact angle follows from it by the Young–Dupré equation.", "method": "r²SCAN+rVV10 with PAW at 450 eV, in the DFT code. The learned potential PET-MAD searched for the face's reconstruction and the film's placing, and DFT relaxed the lowest that it found, with the ceramic's lower half held and the film's outer layers rigid. There is no dipole correction. Each material's crystal and surface energy, and an insulator's band edges, were calculated once beforehand, and aren't among this design's timed runs.", "check_against_measurements": {"summary": "The work of adhesion was compared with published wetting, mostly read at second hand (Harding 1970, Ogino 1973, Li 1992, Gladkikh 2015, and others). Nearly all is of liquid drops, whose works were divided by 0.78, the median ratio of the liquids' measured tensions to the calculated surface energies. On 46 pairs, changes were 0.73 J/m² off, against 0.84 for predicting none, but changes of substrate alone were no better than predicting none, and Fe, Co and Ni on silica came out about 1 J/m² too low. So the least change is supported only for a change of metal. A single contact angle, fitted to all pairs, does better, at 0.60. Pairs that reacted in the laboratory were left out, though some are allowed here, such as Ti on MgO. The angle was not scored, and the height and the barrier are unchecked. Three pairs that were found later, on Y₂O₃ and BaTiO₃, were missed by 0.4 to 0.6 J/m², and leave those figures nearly as they are. Only 16 of the listed crystals were compared, so the rest are unchecked, as are films of Sb, Bi and compounds.", "properties": {"work of adhesion": {"bar": "missed, with an error in a change of 0.73 J/m² where at most 0.45 was allowed, and 73% of signs right where 80% were needed", "least_change_taken_as_resolved": "0.8 J/m²"}}, "failed": {"a work of adhesion's change between two substrates": "an error in a change of 0.68 J/m², against a bar of 0.45 and 0.60 for predicting no change"}}, "warnings": ["There is no Hubbard U, and no spin unless the metal is a magnet, so electrons that pass to the oxide's cations are poorly described."], "work_of_adhesion_J_per_m2": 1.03, "work_to_part_J_per_m2": 1.03, "work_to_part_before_sides_relax_J_per_m2": 1.43, "work_to_part_by_PET_MAD_J_per_m2": 0.43, "given_back_as_sides_relax_J_per_m2": {"film": 0.08, "ceramic": 0.31}, "contact_angle_degrees": 135, "metal_surface_energy_J_per_m2": 3.55, "ceramic_surface_energy_mean_of_both_faces_J_per_m2": 0.85, "first_layer_above_highest_ceramic_atom_angstrom": 1.39, "first_layer_to_nearest_ceramic_atom": {"Ir–O": {"least_angstrom": 2.06, "mean_angstrom": 2.74, "film_atoms": 13, "film_atoms_near_the_least": 6, "near_means_within_angstrom": 0.35}, "Ir–Ca": {"least_angstrom": 3.2, "mean_angstrom": 3.62, "film_atoms": 13, "film_atoms_near_the_least": 7, "near_means_within_angstrom": 0.35}, "Ir–W": {"least_angstrom": 3.22, "mean_angstrom": 3.85, "film_atoms": 13, "film_atoms_near_the_least": 4, "near_means_within_angstrom": 0.35}}, "in_the_top_angstrom_of_a_cell_of_the_bare_face": "2 O", "area_angstrom2": 99.3, "film_principal_strains": [0.0673, -0.0262], "angle_as_laid_between_film_shortest_in_plane_bond_and_face_shortest_repeat_degrees": 12.4, "k_mesh": [3, 3, 1], "electron_barrier_with_HSE06_edges_eV": 1.96, "ceramic_HSE06_gap_on_its_mesh_eV": 5.69, "barrier_range_over_the_middle_atoms_eV": 0.62, "barrier_definition": "The bulk's HSE06 conduction edge, lined up on the electrostatic potential at the slab's middle atoms, less the slab's r²SCAN+rVV10 Fermi level. The range is the span of those atoms' line-ups. That span is between single sites of a thin, relaxed slab, and isn't the mean's error. In 173 test designs the innermost atoms alone moved the mean by at most about 0.25 eV.", "bulk_HSE06_and_r2SCAN_edges_seconds_on_16_CPUs": 57, "crystals": ["CaWO₄ is indexed in I41/a, with a = 5.217 Å, c = 11.261 Å, as DFT relaxed it. It started from the Crystallography Open Database's entry 9009627, which PET-MAD relaxed first."], "structure_relaxed_by_PET_MAD": {"cell_angstrom": [[-7.377, 6.731, 0.0], [-7.377, -6.731, 0.0], [0.0, 0.0, 27.673]], "elements": ["O", "O", "O", "O", "O", "O", "O", "O", "Ca", "Ca", "W", "W", "Ca", "Ca", "W", "W", "O", "O", "O", "O", "O", "O", "O", "O", "O", "O", "O", "O", "O", "O", "O", "O", "Ca", "Ca", "Ca", "Ca", "W", "W", "W", "W", "O", "O", "O", "O", "O", "O", "O", "O", "O", "O", "O", "O", "O", "O", "O", "O", "Ca", "Ca", "Ca", "Ca", "W", "W", "W", "W", "O", "O", "O", "O", "O", "O", "O", "O", "Ir", "Ir", "Ir", "Ir", "Ir", "Ir", "Ir", "Ir", "Ir", "Ir", "Ir", "Ir", "Ir", "Ir", "Ir", "Ir", "Ir", "Ir", "Ir", "Ir", "Ir", "Ir", "Ir", "Ir", "Ir", "Ir", "Ir", "Ir", "Ir", "Ir", "Ir", "Ir", "Ir", "Ir", "Ir", "Ir", "Ir", "Ir", "Ir", "Ir", "Ir", "Ir", "Ir", "Ir", "Ir", "Ir", "Ir", "Ir", "Ir", "Ir", "Ir", "Ir"], "positions_angstrom": [[-9.117, -0.855, 5.5], [-1.74, -0.855, 5.5], [-8.802, -4.587, 6.403], [-8.802, 2.145, 6.403], [-7.004, 4.365, 6.609], [-7.004, -2.366, 6.609], [-5.85, 1.758, 6.784], [-5.85, -4.973, 6.784], [-3.603, 2.586, 7.294], [-10.98, 2.586, 7.294], [-7.329, -4.004, 7.193], [-7.329, 2.727, 7.193], [-13.045, -0.562, 7.32], [-5.668, -0.562, 7.32], [-9.269, -0.667, 7.193], [-1.892, -0.667, 7.193], [-3.421, 0.295, 7.413], [-10.798, 0.295, 7.413], [-9.688, -2.28, 7.883], [-9.688, 4.451, 7.883], [-7.765, 0.026, 7.971], [-0.388, 0.026, 7.971], [-5.164, 4.043, 8.538], [-5.164, -2.688, 8.538], [-7.637, -4.003, 8.974], [-7.637, 2.728, 8.974], [-5.17, 0.037, 9.501], [-12.547, 0.037, 9.501], [-3.374, 2.286, 9.596], [-10.751, 2.286, 9.596], [-9.6, -0.321, 10.017], [-2.223, -0.321, 10.017], [-9.222, -2.698, 10.288], [-9.222, 4.033, 10.288], [-7.377, -6.064, 10.288], [-7.377, 0.667, 10.288], [-5.533, 4.033, 10.288], [-5.533, -2.698, 10.288], [-3.689, 0.667, 10.288], [-11.066, 0.667, 10.288], [-6.988, 5.033, 10.663], [-6.984, -1.695, 10.725], [-5.813, 2.422, 11.015], [-5.844, -4.297, 11.014], [-11.455, -2.056, 11.089], [-4.057, -2.095, 11.074], [-8.957, -4.807, 11.59], [-8.822, 2.057, 11.657], [-4.004, 0.622, 12.064], [-11.396, 0.681, 12.043], [-8.916, -1.958, 12.482], [-8.85, 4.813, 12.627], [-6.932, 0.238, 12.713], [-14.236, 0.273, 12.736], [-5.857, 4.346, 13.128], [-5.735, -2.298, 13.117], [-5.558, 2.037, 13.433], [-5.528, -4.615, 13.44], [-11.005, -1.413, 13.379], [-3.592, -1.36, 13.466], [-9.235, -4.63, 13.346], [-9.265, 1.997, 13.39], [-7.315, -1.442, 13.168], [-7.298, 5.38, 13.312], [-3.376, 3.012, 13.586], [-10.736, 2.979, 13.625], [-2.048, 0.518, 14.186], [-9.556, 0.347, 13.914], [-7.734, -3.847, 13.879], [-7.845, 2.645, 14.322], [-7.461, 5.457, 15.101], [-7.523, -1.32, 14.945], [-20.126, 3.052, 16.588], [-16.362, -1.611, 16.525], [-15.611, -4.16, 16.482], [-19.59, 0.493, 16.533], [-19.005, -2.087, 16.585], [-18.504, -4.694, 16.569], [-17.915, -7.288, 16.586], [-22.417, -0.005, 16.577], [-21.786, -2.67, 16.555], [-21.245, -5.21, 16.599], [-13.124, -1.018, 16.428], [-24.742, -3.11, 16.569], [-16.75, 1.042, 16.455], [-11.688, -2.08, 18.386], [-15.089, -0.034, 18.354], [-14.467, -2.6, 18.347], [-18.436, 2.034, 18.379], [-17.86, -0.541, 18.378], [-17.274, -3.148, 18.369], [-16.704, -5.71, 18.347], [-21.323, 1.516, 18.361], [-20.706, -1.057, 18.39], [-20.189, -3.636, 18.395], [-19.596, -6.226, 18.401], [-23.582, -1.584, 18.382], [-23.042, -4.18, 18.331], [-20.159, 3.084, 20.256], [-16.187, -1.577, 20.256], [-15.62, -4.166, 20.256], [-19.592, 0.495, 20.256], [-19.024, -2.094, 20.256], [-18.457, -4.683, 20.256], [-17.89, -7.272, 20.256], [-22.429, -0.023, 20.256], [-21.862, -2.612, 20.256], [-21.294, -5.201, 20.256], [-13.35, -1.059, 20.256], [-24.699, -3.13, 20.256], [-16.754, 1.012, 20.256], [-11.647, -2.094, 22.173], [-15.052, -0.023, 22.173], [-14.485, -2.612, 22.173], [-18.457, 2.048, 22.173], [-17.89, -0.541, 22.173], [-17.322, -3.13, 22.173], [-16.754, -5.719, 22.173], [-21.294, 1.53, 22.173], [-20.727, -1.059, 22.173], [-20.159, -3.648, 22.173], [-19.592, -6.237, 22.173], [-23.564, -1.577, 22.173], [-22.997, -4.166, 22.173]]}, "structure_relaxed_by_DFT": {"cell_angstrom": [[-7.377, 6.731, 0.0], [-7.377, -6.731, 0.0], [0.0, 0.0, 27.673]], "elements": ["O", "O", "O", "O", "O", "O", "O", "O", "Ca", "Ca", "W", "W", "Ca", "Ca", "W", "W", "O", "O", "O", "O", "O", "O", "O", "O", "O", "O", "O", "O", "O", "O", "O", "O", "Ca", "Ca", "Ca", "Ca", "W", "W", "W", "W", "O", "O", "O", "O", "O", "O", "O", "O", "O", "O", "O", "O", "O", "O", "O", "O", "Ca", "Ca", "Ca", "Ca", "W", "W", "W", "W", "O", "O", "O", "O", "O", "O", "O", "O", "Ir", "Ir", "Ir", "Ir", "Ir", "Ir", "Ir", "Ir", "Ir", "Ir", "Ir", "Ir", "Ir", "Ir", "Ir", "Ir", "Ir", "Ir", "Ir", "Ir", "Ir", "Ir", "Ir", "Ir", "Ir", "Ir", "Ir", "Ir", "Ir", "Ir", "Ir", "Ir", "Ir", "Ir", "Ir", "Ir", "Ir", "Ir", "Ir", "Ir", "Ir", "Ir", "Ir", "Ir", "Ir", "Ir", "Ir", "Ir", "Ir", "Ir", "Ir", "Ir"], "positions_angstrom": [[-9.117, -0.855, 5.5], [-1.74, -0.855, 5.5], [-8.802, -4.587, 6.403], [-8.802, 2.145, 6.403], [-7.004, 4.365, 6.609], [-7.004, -2.366, 6.609], [-5.85, 1.758, 6.784], [-5.85, -4.973, 6.784], [-3.603, 2.586, 7.294], [-10.98, 2.586, 7.294], [-7.329, -4.004, 7.193], [-7.329, 2.727, 7.193], [-13.045, -0.562, 7.32], [-5.668, -0.562, 7.32], [-9.269, -0.667, 7.193], [-1.892, -0.667, 7.193], [-3.421, 0.295, 7.413], [-10.798, 0.295, 7.413], [-9.688, -2.28, 7.883], [-9.688, 4.451, 7.883], [-7.765, 0.026, 7.971], [-0.388, 0.026, 7.971], [-5.164, 4.043, 8.538], [-5.164, -2.688, 8.538], [-7.637, -4.003, 8.974], [-7.637, 2.728, 8.974], [-5.17, 0.037, 9.501], [-12.547, 0.037, 9.501], [-3.374, 2.286, 9.596], [-10.751, 2.286, 9.596], [-9.6, -0.321, 10.017], [-2.223, -0.321, 10.017], [-9.222, -2.698, 10.288], [-9.222, 4.033, 10.288], [-7.377, -6.064, 10.288], [-7.377, 0.667, 10.288], [-5.533, 4.033, 10.288], [-5.533, -2.698, 10.288], [-3.689, 0.667, 10.288], [-11.066, 0.667, 10.288], [-7.002, 5.03, 10.622], [-7.004, -1.698, 10.676], [-5.794, 2.405, 10.98], [-5.823, -4.318, 10.973], [-11.454, -2.028, 11.067], [-4.046, -2.072, 11.038], [-8.956, -4.803, 11.566], [-8.842, 2.046, 11.604], [-3.997, 0.627, 12.06], [-11.379, 0.695, 12.045], [-8.929, -1.99, 12.448], [-8.869, 4.814, 12.564], [-6.936, 0.23, 12.64], [-14.234, 0.265, 12.693], [-5.882, 4.328, 13.039], [-5.745, -2.318, 12.989], [-5.56, 2.029, 13.437], [-5.538, -4.616, 13.436], [-11.025, -1.409, 13.37], [-3.593, -1.378, 13.459], [-9.237, -4.598, 13.325], [-9.281, 1.969, 13.343], [-7.319, -1.453, 13.1], [-7.314, 5.369, 13.26], [-3.397, 3.022, 13.544], [-10.746, 2.964, 13.587], [-2.02, 0.525, 14.136], [-9.511, 0.304, 13.856], [-7.725, -3.817, 13.853], [-7.841, 2.641, 14.241], [-7.462, 5.441, 15.051], [-7.481, -1.301, 14.879], [-20.136, 3.054, 16.513], [-16.401, -1.628, 16.403], [-15.613, -4.17, 16.356], [-19.599, 0.498, 16.477], [-19.039, -2.095, 16.495], [-18.496, -4.698, 16.488], [-17.911, -7.29, 16.478], [-22.417, 0.001, 16.461], [-21.783, -2.678, 16.45], [-21.219, -5.209, 16.502], [-13.155, -1.028, 16.374], [-24.74, -3.126, 16.455], [-16.831, 1.016, 16.333], [-11.666, -2.099, 18.265], [-15.1, -0.047, 18.202], [-14.486, -2.606, 18.217], [-18.407, 2.032, 18.264], [-17.846, -0.55, 18.254], [-17.25, -3.162, 18.246], [-16.694, -5.724, 18.228], [-21.347, 1.514, 18.246], [-20.729, -1.066, 18.274], [-20.184, -3.647, 18.289], [-19.599, -6.232, 18.281], [-23.582, -1.599, 18.245], [-23.037, -4.191, 18.196], [-20.161, 3.074, 20.146], [-16.188, -1.586, 20.146], [-15.621, -4.175, 20.146], [-19.593, 0.486, 20.146], [-19.026, -2.104, 20.146], [-18.458, -4.692, 20.146], [-17.891, -7.281, 20.146], [-22.431, -0.032, 20.146], [-21.863, -2.621, 20.146], [-21.296, -5.21, 20.146], [-13.351, -1.068, 20.146], [-24.701, -3.139, 20.146], [-16.756, 1.003, 20.146], [-11.649, -2.104, 22.064], [-15.054, -0.032, 22.064], [-14.486, -2.621, 22.064], [-18.458, 2.039, 22.064], [-17.891, -0.55, 22.064], [-17.323, -3.139, 22.064], [-16.756, -5.728, 22.064], [-21.296, 1.521, 22.064], [-20.728, -1.068, 22.064], [-20.161, -3.657, 22.064], [-19.593, -6.246, 22.064], [-23.566, -1.586, 22.064], [-22.998, -4.175, 22.064]]}, "run_times": ["search of a film's placings with PET-MAD (124 atoms): 201 s on 16 vCPUs (AMD EPYC).", "r²SCAN+rVV10 relaxation of a slab, 5 runs (52 to 124 atoms): 92 to 601 s each on 16 vCPUs (AMD EPYC, Intel Xeon).", "r²SCAN+rVV10 levels of a slab (124 atoms): 86 s on 16 vCPUs (AMD EPYC)."]}